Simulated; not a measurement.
{"material": "amorphous Ba₀.₇Nb₀.₃O₁.₄₅ on 4H-SiC", "family": "amorphous insulators on GaN and silicon carbide", "design": {"channel": "4H-SiC", "host": "Ba", "guest": "Nb", "share": 0.3, "nitrogen": 0}, "what": "one periodic stack of amorphous Ba₀.₇Nb₀.₃O₁.₄₅ and 4H-SiC(0001), with two interfaces", "formula": "Ba24Nb10C120H24O61Si120", "method": "Quenched from the melt with the learned potential PET-MAD, and partly relaxed in r²SCAN with the channel's inner planes held. The barriers use this stack's line-up, HSE06 edges for the channel, and dielectric-dependent PBE0 edges for the vibrating glass. The channel is two mirrored halves, whose backs are capped with hydrogen and face each other across a gap.", "check_against_measurements": {"summary": "Barriers for holes were compared with 18 photoemission values from three groups, mostly of simple oxides on GaN. A change of insulator within one group's values was 0.63 eV off, against 1.03 eV for predicting no change, but among the metal oxides alone it was hardly better than predicting no change. Barriers for electrons failed the same check (1.6 eV off, no better than no change), and oxynitrides, the interface's own dipole and the other properties are unchecked.", "properties": {"barrier for holes": {"bar": "missed, with an error in a change of 0.63 eV, where 0.5 was allowed and predicting no change gives 1.03", "least_change_taken_as_resolved": "0.65 eV"}}, "failed": {"barrier for electrons": "an error in a change of 1.63 eV, against a bar of 0.50 and 1.60 for predicting no change"}}, "known_limit": "Against 12 measured cases on GaN and SiC, ten of this method's conduction edges were within about 0.8 eV, as often high as low. MgO's was about 3 eV too low, and that of an oxide of Al and Ti 1.5 eV too high. So a change in the barrier for electrons between insulators was no better than predicting none.", "caveats": ["By our own rule, a cell is partly crystallised if its cations' strongest Bragg peak is over half a perfect crystal's. Glassy ones have 0.15 to 0.4 of it, and some lie between.", "The hybrid's gaps of these glasses can miss those of real films by about 2 eV either way. Silica's is 9.9 eV against a measured 8.9 (Afanas'ev and Stesmans, 2000), and MgO's barriers on GaN are 2.3 eV for holes and 0.1 for electrons, against a measured 1.2 and 2.8 (Supardan and colleagues, 2019)."], "quench_ps": 13.8, "partly_crystallised": false, "strongest_bragg_peak_of_the_cations": 0.386, "barriers_ev": {"electrons": 0.098, "holes": 1.84}, "r2scan_gap_at_one_k_point_ev": 1.701, "largest_force_left_ev_angstrom": 0.136, "structure_from_learned_potential": {"lattice_angstrom": [[9.228, 5.328, 0.0], [-9.228, 5.328, 0.0], [0.0, 0.0, 48.963]], "sites_fractional": [["Si", 0.9991, 0.4996, 0.5615], ["Si", 0.1632, 0.8267, 0.5611], ["Si", 0.9984, 0.9993, 0.5607], ["Si", 0.1699, 0.3347, 0.5604], ["Si", 0.3425, 0.6725, 0.561], ["Si", 0.3308, 0.1676, 0.5592], ["Si", 0.4998, 0.5005, 0.5588], ["Si", 0.6702, 0.8401, 0.5595], ["Si", 0.5038, 0.002, 0.5624], ["Si", 0.6643, 0.3383, 0.5603], ["Si", 0.8353, 0.6663, 0.5485], ["Si", 0.8359, 0.1706, 0.5612], ["C", 0.1692, 0.6651, 0.5479], ["C", 0.3327, 0.9988, 0.5488], ["C", 0.1645, 0.1655, 0.5469], ["C", 0.3357, 0.5027, 0.547], ["C", 0.5041, 0.8382, 0.5468], ["C", 0.4977, 0.3339, 0.5462], ["C", 0.6672, 0.6684, 0.5468], ["C", 0.8356, 0.0031, 0.5469], ["C", 0.6672, 0.1705, 0.5481], ["C", 0.8341, 0.4987, 0.5458], ["C", 0.002, 0.8349, 0.546], ["C", 0.003, 0.3357, 0.5477], ["Si", 0.1677, 0.6661, 0.5091], ["Si", 0.3338, 0.9995, 0.5093], ["Si", 0.1658, 0.1667, 0.5085], ["Si", 0.3328, 0.5, 0.5085], ["Si", 0.5006, 0.8351, 0.5086], ["Si", 0.4988, 0.3326, 0.5081], ["Si", 0.6652, 0.667, 0.5072], ["Si", 0.8338, 0.0016, 0.5086], ["Si", 0.6662, 0.1666, 0.5093], ["Si", 0.8338, 0.4982, 0.5072], ["Si", 0.002, 0.8351, 0.5072], ["Si", 0.0009, 0.3338, 0.509], ["C", 0.1667, 0.5, 0.4955], ["C", 0.3333, 0.8333, 0.4955], ["C", 0.1667, 1.0, 0.4955], ["C", 0.3333, 0.3333, 0.4955], ["C", 0.5, 0.6667, 0.4955], ["C", 0.5, 0.1667, 0.4955], ["C", 0.6667, 0.5, 0.4955], ["C", 0.8333, 0.8333, 0.4955], ["C", 0.6667, 1.0, 0.4955], ["C", 0.8333, 0.3333, 0.4955], ["C", 0.0, 0.6667, 0.4955], ["C", 0.0, 0.1667, 0.4955], ["Si", 0.1667, 0.5, 0.4568], ["Si", 0.3333, 0.8333, 0.4568], ["Si", 0.1667, 1.0, 0.4568], ["Si", 0.3333, 0.3333, 0.4568], ["Si", 0.5, 0.6667, 0.4568], ["Si", 0.5, 0.1667, 0.4568], ["Si", 0.6667, 0.5, 0.4568], ["Si", 0.8333, 0.8333, 0.4568], ["Si", 0.6667, 1.0, 0.4568], ["Si", 0.8333, 0.3333, 0.4568], ["Si", 0.0, 0.6667, 0.4568], ["Si", 0.0, 0.1667, 0.4568], ["C", 0.1667, 0.6667, 0.444], ["C", 0.3333, 0.0, 0.444], ["C", 0.1667, 0.1667, 0.444], ["C", 0.3333, 0.5, 0.444], ["C", 0.5, 0.8333, 0.444], ["C", 0.5, 0.3333, 0.444], ["C", 0.6667, 0.6667, 0.444], ["C", 0.8333, 0.0, 0.444], ["C", 0.6667, 0.1667, 0.444], ["C", 0.8333, 0.5, 0.444], ["C", 0.0, 0.8333, 0.444], ["C", 0.0, 0.3333, 0.444], ["Si", 0.1667, 0.6667, 0.4054], ["Si", 0.3333, 0.0, 0.4054], ["Si", 0.1667, 0.1667, 0.4054], ["Si", 0.3333, 0.5, 0.4054], ["Si", 0.5, 0.8333, 0.4054], ["Si", 0.5, 0.3333, 0.4054], ["Si", 0.6667, 0.6667, 0.4054], ["Si", 0.8333, 0.0, 0.4054], ["Si", 0.6667, 0.1667, 0.4054], ["Si", 0.8333, 0.5, 0.4054], ["Si", 0.0, 0.8333, 0.4054], ["Si", 0.0, 0.3333, 0.4054], ["C", 1.0, 0.5, 0.3927], ["C", 0.1667, 0.8333, 0.3927], ["C", 0.0, 0.0, 0.3927], ["C", 0.1667, 0.3333, 0.3927], ["C", 0.3333, 0.6667, 0.3927], ["C", 0.3333, 0.1667, 0.3927], ["C", 0.5, 0.5, 0.3927], ["C", 0.6667, 0.8333, 0.3927], ["C", 0.5, 1.0, 0.3927], ["C", 0.6667, 0.3333, 0.3927], ["C", 0.8333, 0.6667, 0.3927], ["C", 0.8333, 0.1667, 0.3927], ["Si", 1.0, 0.5, 0.354], ["Si", 0.1667, 0.8333, 0.354], ["Si", 0.0, 0.0, 0.354], ["Si", 0.1667, 0.3333, 0.354], ["Si", 0.3333, 0.6667, 0.354], ["Si", 0.3333, 0.1667, 0.354], ["Si", 0.5, 0.5, 0.354], ["Si", 0.6667, 0.8333, 0.354], ["Si", 0.5, 1.0, 0.354], ["Si", 0.6667, 0.3333, 0.354], ["Si", 0.8333, 0.6667, 0.354], ["Si", 0.8333, 0.1667, 0.354], ["C", 0.1667, 0.6667, 0.3411], ["C", 0.3333, 0.0, 0.3411], ["C", 0.1667, 0.1667, 0.3411], ["C", 0.3333, 0.5, 0.3411], ["C", 0.5, 0.8333, 0.3411], ["C", 0.5, 0.3333, 0.3411], ["C", 0.6667, 0.6667, 0.3411], ["C", 0.8333, 0.0, 0.3411], ["C", 0.6667, 0.1667, 0.3411], ["C", 0.8333, 0.5, 0.3411], ["C", 0.0, 0.8333, 0.3411], ["C", 0.0, 0.3333, 0.3411], ["H", 0.1667, 0.6667, 0.3193], ["H", 0.3333, 0.0, 0.3193], ["H", 0.1667, 0.1667, 0.3193], ["H", 0.3333, 0.5, 0.3193], ["H", 0.5, 0.8333, 0.3193], ["H", 0.5, 0.3333, 0.3193], ["H", 0.6667, 0.6667, 0.3193], ["H", 0.8333, 0.0, 0.3193], ["H", 0.6667, 0.1667, 0.3193], ["H", 0.8333, 0.5, 0.3193], ["H", 0.0, 0.8333, 0.3193], ["H", 0.0, 0.3333, 0.3193], ["Si", 0.999, 0.509, 0.9997], ["Si", 0.1658, 0.8322, 0.0103], ["Si", 0.0046, 0.002, 0.9991], ["Si", 0.1699, 0.3343, 0.9987], ["Si", 0.3324, 0.6679, 0.9985], ["Si", 0.3354, 0.1742, 0.0001], ["Si", 0.5025, 0.5052, 0.9991], ["Si", 0.6708, 0.8396, 0.9976], ["Si", 0.4975, 0.9967, 0.9974], ["Si", 0.6685, 0.3382, 0.0004], ["Si", 0.8294, 0.6642, 0.0004], ["Si", 0.8369, 0.1718, 0.9973], ["C", 0.1692, 0.6675, 0.0144], ["C", 0.3335, 0.0032, 0.0123], ["C", 0.168, 0.1687, 0.013], ["C", 0.3347, 0.502, 0.0119], ["C", 0.5005, 0.8345, 0.0117], ["C", 0.5016, 0.3378, 0.0129], ["C", 0.667, 0.6708, 0.0124], ["C", 0.8376, 0.0046, 0.0116], ["C", 0.6652, 0.1667, 0.0111], ["C", 0.832, 0.5018, 0.014], ["C", 0.9973, 0.8314, 0.0132], ["C", 0.0033, 0.3393, 0.0112], ["Si", 0.1673, 0.6654, 0.0527], ["Si", 0.3351, 0.0018, 0.0521], ["Si", 0.1665, 0.1678, 0.0513], ["Si", 0.334, 0.5004, 0.0508], ["Si", 0.5009, 0.8337, 0.0504], ["Si", 0.5003, 0.3348, 0.0514], ["Si", 0.6659, 0.6671, 0.051], ["Si", 0.8339, 0.0014, 0.0504], ["Si", 0.6669, 0.1661, 0.0504], ["Si", 0.8325, 0.4996, 0.0518], ["Si", 0.9979, 0.8328, 0.0524], ["Si", 0.0003, 0.3337, 0.0504], ["C", 0.1667, 0.5, 0.0642], ["C", 0.3333, 0.8333, 0.0642], ["C", 0.1667, 1.0, 0.0642], ["C", 0.3333, 0.3333, 0.0642], ["C", 0.5, 0.6667, 0.0642], ["C", 0.5, 0.1667, 0.0642], ["C", 0.6667, 0.5, 0.0642], ["C", 0.8333, 0.8333, 0.0642], ["C", 0.6667, 1.0, 0.0642], ["C", 0.8333, 0.3333, 0.0642], ["C", 0.0, 0.6667, 0.0642], ["C", 0.0, 0.1667, 0.0642], ["Si", 0.1667, 0.5, 0.1028], ["Si", 0.3333, 0.8333, 0.1028], ["Si", 0.1667, 1.0, 0.1028], ["Si", 0.3333, 0.3333, 0.1028], ["Si", 0.5, 0.6667, 0.1028], ["Si", 0.5, 0.1667, 0.1028], ["Si", 0.6667, 0.5, 0.1028], ["Si", 0.8333, 0.8333, 0.1028], ["Si", 0.6667, 1.0, 0.1028], ["Si", 0.8333, 0.3333, 0.1028], ["Si", 0.0, 0.6667, 0.1028], ["Si", 0.0, 0.1667, 0.1028], ["C", 0.1667, 0.6667, 0.1157], ["C", 0.3333, 0.0, 0.1157], ["C", 0.1667, 0.1667, 0.1157], ["C", 0.3333, 0.5, 0.1157], ["C", 0.5, 0.8333, 0.1157], ["C", 0.5, 0.3333, 0.1157], ["C", 0.6667, 0.6667, 0.1157], ["C", 0.8333, 0.0, 0.1157], ["C", 0.6667, 0.1667, 0.1157], ["C", 0.8333, 0.5, 0.1157], ["C", 0.0, 0.8333, 0.1157], ["C", 0.0, 0.3333, 0.1157], ["Si", 0.1667, 0.6667, 0.1543], ["Si", 0.3333, 0.0, 0.1543], ["Si", 0.1667, 0.1667, 0.1543], ["Si", 0.3333, 0.5, 0.1543], ["Si", 0.5, 0.8333, 0.1543], ["Si", 0.5, 0.3333, 0.1543], ["Si", 0.6667, 0.6667, 0.1543], ["Si", 0.8333, 0.0, 0.1543], ["Si", 0.6667, 0.1667, 0.1543], ["Si", 0.8333, 0.5, 0.1543], ["Si", 0.0, 0.8333, 0.1543], ["Si", 0.0, 0.3333, 0.1543], ["C", 1.0, 0.5, 0.167], ["C", 0.1667, 0.8333, 0.167], ["C", 0.0, 0.0, 0.167], ["C", 0.1667, 0.3333, 0.167], ["C", 0.3333, 0.6667, 0.167], ["C", 0.3333, 0.1667, 0.167], ["C", 0.5, 0.5, 0.167], ["C", 0.6667, 0.8333, 0.167], ["C", 0.5, 1.0, 0.167], ["C", 0.6667, 0.3333, 0.167], ["C", 0.8333, 0.6667, 0.167], ["C", 0.8333, 0.1667, 0.167], ["Si", 1.0, 0.5, 0.2057], ["Si", 0.1667, 0.8333, 0.2057], ["Si", 0.0, 0.0, 0.2057], ["Si", 0.1667, 0.3333, 0.2057], ["Si", 0.3333, 0.6667, 0.2057], ["Si", 0.3333, 0.1667, 0.2057], ["Si", 0.5, 0.5, 0.2057], ["Si", 0.6667, 0.8333, 0.2057], ["Si", 0.5, 1.0, 0.2057], ["Si", 0.6667, 0.3333, 0.2057], ["Si", 0.8333, 0.6667, 0.2057], ["Si", 0.8333, 0.1667, 0.2057], ["C", 0.1667, 0.6667, 0.2186], ["C", 0.3333, 0.0, 0.2186], ["C", 0.1667, 0.1667, 0.2186], ["C", 0.3333, 0.5, 0.2186], ["C", 0.5, 0.8333, 0.2186], ["C", 0.5, 0.3333, 0.2186], ["C", 0.6667, 0.6667, 0.2186], ["C", 0.8333, 0.0, 0.2186], ["C", 0.6667, 0.1667, 0.2186], ["C", 0.8333, 0.5, 0.2186], ["C", 0.0, 0.8333, 0.2186], ["C", 0.0, 0.3333, 0.2186], ["H", 0.1667, 0.6667, 0.2404], ["H", 0.3333, 0.0, 0.2404], ["H", 0.1667, 0.1667, 0.2404], ["H", 0.3333, 0.5, 0.2404], ["H", 0.5, 0.8333, 0.2404], ["H", 0.5, 0.3333, 0.2404], ["H", 0.6667, 0.6667, 0.2404], ["H", 0.8333, 0.0, 0.2404], ["H", 0.6667, 0.1667, 0.2404], ["H", 0.8333, 0.5, 0.2404], ["H", 0.0, 0.8333, 0.2404], ["H", 0.0, 0.3333, 0.2404], ["Nb", 0.3151, 0.3043, 0.9371], ["O", 0.6638, 0.3684, 0.5923], ["Ba", 0.4084, 0.5408, 0.7583], ["O", 0.384, 0.807, 0.6444], ["Ba", 0.6289, 0.7059, 0.6932], ["O", 0.5086, 0.5047, 0.9648], ["Ba", 0.7179, 0.2514, 0.6282], ["O", 0.5162, 0.8079, 0.7295], ["O", 0.7293, 0.5182, 0.787], ["O", 0.7344, 0.0987, 0.7652], ["O", 0.1373, 0.6815, 0.6943], ["O", 0.1994, 0.1417, 0.9179], ["Ba", 0.8199, 0.3051, 0.8622], ["O", 0.3291, 0.1829, 0.5931], ["Ba", 0.2761, 0.4225, 0.8604], ["O", 0.4879, 0.051, 0.7387], ["O", 0.1906, 0.3365, 0.5937], ["O", 0.4429, 0.2911, 0.7792], ["Nb", 0.0372, 0.9185, 0.6895], ["O", 0.0076, 0.8484, 0.654], ["Nb", 0.5645, 0.4022, 0.8079], ["Ba", 0.0529, 0.4355, 0.9321], ["O", 0.8856, 0.8023, 0.7131], ["Ba", 0.1437, 0.6551, 0.8293], ["O", 0.2321, 0.0119, 0.7002], ["Nb", 0.3777, 0.3523, 0.6166], ["Ba", 0.9764, 0.1287, 0.6308], ["Ba", 0.6285, 0.7854, 0.8374], ["O", 0.1905, 0.4347, 0.7151], ["O", 0.6824, 0.9915, 0.6432], ["O", 0.1345, 0.8079, 0.5934], ["Ba", 0.2879, 0.9749, 0.6272], ["O", 0.0539, 0.3982, 0.8358], ["O", 0.1808, 0.9161, 0.837], ["O", 0.8417, 0.1814, 0.9643], ["O", 0.8413, 0.1731, 0.5938], ["Ba", 0.4641, 0.0042, 0.8373], ["O", 0.0718, 0.7356, 0.9053], ["O", 0.1187, 0.1504, 0.8445], ["O", 0.7164, 0.0556, 0.8372], ["O", 0.8137, 0.6555, 0.967], ["Nb", 0.547, 0.829, 0.6242], ["O", 0.508, 0.996, 0.5959], ["Ba", 0.6569, 0.3392, 0.7425], ["Nb", 0.6827, 0.5136, 0.941], ["O", 0.9088, 0.8942, 0.8181], ["O", 0.8062, 0.4836, 0.9154], ["O", 0.5102, 0.357, 0.9233], ["O", 0.1841, 0.3249, 0.9651], ["O", 0.9059, 0.4064, 0.7248], ["Ba", 0.8326, 0.7083, 0.6131], ["O", 0.4016, 0.9008, 0.787], ["Ba", 0.1662, 0.5556, 0.6281], ["Nb", 0.0385, 0.956, 0.8467], ["Nb", 0.5511, 0.9341, 0.762], ["O", 0.5809, 0.6924, 0.6414], ["O", 0.0236, 0.9865, 0.9671], ["O", 0.6744, 0.8328, 0.5926], ["O", 0.3107, 0.6595, 0.9661], ["O", 0.6745, 0.3628, 0.9671], ["O", 0.4812, 0.5066, 0.8206], ["Ba", 0.6467, 0.1759, 0.9317], ["O", 0.3738, 0.7157, 0.852], ["O", 0.5816, 0.2875, 0.8339], ["Ba", 0.1989, 0.9152, 0.9453], ["O", 0.268, 0.3761, 0.6432], ["O", 0.9918, 0.9774, 0.5933], ["O", 0.0029, 0.5494, 0.9685], ["O", 0.86, 0.2107, 0.9051], ["O", 0.9755, 0.4953, 0.5938], ["O", 0.5262, 0.4787, 0.7201], ["Ba", 0.8937, 0.0148, 0.9272], ["O", 0.0381, 0.0601, 0.76], ["O", 0.9826, 0.3847, 0.6679], ["O", 0.3031, 0.4446, 0.9151], ["Ba", 0.485, 0.7106, 0.9308], ["O", 0.6754, 0.8447, 0.9648], ["Nb", 0.0572, 0.4854, 0.7003], ["Ba", 0.2636, 0.0354, 0.7653], ["Ba", 0.8372, 0.796, 0.7686], ["O", 0.7217, 0.669, 0.9145], ["O", 0.0226, 0.0825, 0.6847], ["Ba", 0.9343, 0.1572, 0.7287], ["O", 0.4719, 0.9861, 0.9647], ["O", 0.4567, 0.2822, 0.642], ["O", 0.3416, 0.1813, 0.967], ["O", 0.5057, 0.5056, 0.5929], ["O", 0.8825, 0.5953, 0.8592], ["O", 0.924, 0.8661, 0.8792], ["Ba", 0.3969, 0.8952, 0.6955], ["Ba", 0.9345, 0.1647, 0.8067], ["O", 0.3708, 0.6865, 0.5937], ["Nb", 0.8907, 0.6698, 0.8927], ["Ba", 0.3186, 0.2987, 0.6896], ["O", 0.6013, 0.796, 0.7798]]}, "structure_after_r2scan": {"lattice_angstrom": [[9.228, 5.328, 0.0], [-9.228, 5.328, 0.0], [0.0, 0.0, 48.963]], "sites_fractional": [["Si", 0.9981, 0.4982, 0.561], ["Si", 0.1609, 0.824, 0.5607], ["Si", 0.9965, 0.996, 0.5608], ["Si", 0.168, 0.3325, 0.5604], ["Si", 0.3389, 0.6699, 0.561], ["Si", 0.3291, 0.1658, 0.5593], ["Si", 0.4971, 0.4977, 0.559], ["Si", 0.6678, 0.8383, 0.5597], ["Si", 0.5009, 0.9997, 0.5624], ["Si", 0.664, 0.3388, 0.5604], ["Si", 0.8348, 0.6653, 0.5488], ["Si", 0.834, 0.1689, 0.5611], ["C", 0.1679, 0.6635, 0.5476], ["C", 0.331, 0.9974, 0.5489], ["C", 0.1629, 0.1637, 0.5471], ["C", 0.3339, 0.5011, 0.5471], ["C", 0.5017, 0.8359, 0.5471], ["C", 0.4962, 0.3321, 0.5464], ["C", 0.6659, 0.6667, 0.5472], ["C", 0.8336, 0.0012, 0.5472], ["C", 0.6654, 0.1692, 0.5484], ["C", 0.8333, 0.4981, 0.5456], ["C", 0.0008, 0.8335, 0.5457], ["C", 0.0014, 0.3337, 0.5476], ["Si", 0.1676, 0.6657, 0.509], ["Si", 0.3335, 0.9993, 0.5093], ["Si", 0.1653, 0.1662, 0.5086], ["Si", 0.3325, 0.4997, 0.5086], ["Si", 0.5003, 0.8348, 0.5087], ["Si", 0.4984, 0.3322, 0.5082], ["Si", 0.6651, 0.6667, 0.5073], ["Si", 0.8335, 0.0012, 0.5088], ["Si", 0.6657, 0.1665, 0.5094], ["Si", 0.8338, 0.4983, 0.5071], ["Si", 0.0016, 0.8346, 0.5071], ["Si", 0.0009, 0.3335, 0.509], ["C", 0.1667, 0.5, 0.4955], ["C", 0.3333, 0.8333, 0.4955], ["C", 0.1667, 1.0, 0.4955], ["C", 0.3333, 0.3333, 0.4955], ["C", 0.5, 0.6667, 0.4955], ["C", 0.5, 0.1667, 0.4955], ["C", 0.6667, 0.5, 0.4955], ["C", 0.8333, 0.8333, 0.4955], ["C", 0.6667, 1.0, 0.4955], ["C", 0.8333, 0.3333, 0.4955], ["C", 0.0, 0.6667, 0.4955], ["C", 0.0, 0.1667, 0.4955], ["Si", 0.1667, 0.5, 0.4568], ["Si", 0.3333, 0.8333, 0.4568], ["Si", 0.1667, 1.0, 0.4568], ["Si", 0.3333, 0.3333, 0.4568], ["Si", 0.5, 0.6667, 0.4568], ["Si", 0.5, 0.1667, 0.4568], ["Si", 0.6667, 0.5, 0.4568], ["Si", 0.8333, 0.8333, 0.4568], ["Si", 0.6667, 1.0, 0.4568], ["Si", 0.8333, 0.3333, 0.4568], ["Si", 0.0, 0.6667, 0.4568], ["Si", 0.0, 0.1667, 0.4568], ["C", 0.1667, 0.6667, 0.444], ["C", 0.3333, 0.0, 0.444], ["C", 0.1667, 0.1667, 0.444], ["C", 0.3333, 0.5, 0.444], ["C", 0.5, 0.8333, 0.444], ["C", 0.5, 0.3333, 0.444], ["C", 0.6667, 0.6667, 0.444], ["C", 0.8333, 0.0, 0.444], ["C", 0.6667, 0.1667, 0.444], ["C", 0.8333, 0.5, 0.444], ["C", 0.0, 0.8333, 0.444], ["C", 0.0, 0.3333, 0.444], ["Si", 0.1667, 0.6667, 0.4054], ["Si", 0.3333, 0.0, 0.4054], ["Si", 0.1667, 0.1667, 0.4054], ["Si", 0.3333, 0.5, 0.4054], ["Si", 0.5, 0.8333, 0.4054], ["Si", 0.5, 0.3333, 0.4054], ["Si", 0.6667, 0.6667, 0.4054], ["Si", 0.8333, 0.0, 0.4054], ["Si", 0.6667, 0.1667, 0.4054], ["Si", 0.8333, 0.5, 0.4054], ["Si", 0.0, 0.8333, 0.4054], ["Si", 0.0, 0.3333, 0.4054], ["C", 1.0, 0.5, 0.3927], ["C", 0.1667, 0.8333, 0.3927], ["C", 0.0, 0.0, 0.3927], ["C", 0.1667, 0.3333, 0.3927], ["C", 0.3333, 0.6667, 0.3927], ["C", 0.3333, 0.1667, 0.3927], ["C", 0.5, 0.5, 0.3927], ["C", 0.6667, 0.8333, 0.3927], ["C", 0.5, 1.0, 0.3927], ["C", 0.6667, 0.3333, 0.3927], ["C", 0.8333, 0.6667, 0.3927], ["C", 0.8333, 0.1667, 0.3927], ["Si", 1.0, 0.5, 0.354], ["Si", 0.1667, 0.8333, 0.354], ["Si", 0.0, 0.0, 0.354], ["Si", 0.1667, 0.3333, 0.354], ["Si", 0.3333, 0.6667, 0.354], ["Si", 0.3333, 0.1667, 0.354], ["Si", 0.5, 0.5, 0.354], ["Si", 0.6667, 0.8333, 0.354], ["Si", 0.5, 1.0, 0.354], ["Si", 0.6667, 0.3333, 0.354], ["Si", 0.8333, 0.6667, 0.354], ["Si", 0.8333, 0.1667, 0.354], ["C", 0.1667, 0.6667, 0.3411], ["C", 0.3333, 0.0, 0.3411], ["C", 0.1667, 0.1667, 0.3411], ["C", 0.3333, 0.5, 0.3411], ["C", 0.5, 0.8333, 0.3411], ["C", 0.5, 0.3333, 0.3411], ["C", 0.6667, 0.6667, 0.3411], ["C", 0.8333, 0.0, 0.3411], ["C", 0.6667, 0.1667, 0.3411], ["C", 0.8333, 0.5, 0.3411], ["C", 0.0, 0.8333, 0.3411], ["C", 0.0, 0.3333, 0.3411], ["H", 0.1667, 0.6667, 0.3193], ["H", 0.3333, 0.0, 0.3193], ["H", 0.1667, 0.1667, 0.3193], ["H", 0.3333, 0.5, 0.3193], ["H", 0.5, 0.8333, 0.3193], ["H", 0.5, 0.3333, 0.3193], ["H", 0.6667, 0.6667, 0.3193], ["H", 0.8333, 0.0, 0.3193], ["H", 0.6667, 0.1667, 0.3193], ["H", 0.8333, 0.5, 0.3193], ["H", 0.0, 0.8333, 0.3193], ["H", 0.0, 0.3333, 0.3193], ["Si", 0.9992, 0.5071, 0.9998], ["Si", 0.1655, 0.8302, 0.0102], ["Si", 0.0041, 0.9995, 0.9993], ["Si", 0.1696, 0.3321, 0.9989], ["Si", 0.3324, 0.6659, 0.9988], ["Si", 0.3344, 0.171, 0.0004], ["Si", 0.502, 0.5025, 0.9994], ["Si", 0.6695, 0.8368, 0.9977], ["Si", 0.4959, 0.994, 0.9979], ["Si", 0.6683, 0.3355, 0.0008], ["Si", 0.8288, 0.6617, 0.0007], ["Si", 0.8371, 0.1691, 0.9975], ["C", 0.1691, 0.6661, 0.0144], ["C", 0.333, 0.0012, 0.0127], ["C", 0.1673, 0.1667, 0.0131], ["C", 0.3345, 0.5, 0.0119], ["C", 0.5003, 0.8324, 0.0118], ["C", 0.5011, 0.3353, 0.0129], ["C", 0.6665, 0.6688, 0.0125], ["C", 0.8368, 0.0019, 0.0116], ["C", 0.6652, 0.1645, 0.011], ["C", 0.8321, 0.4996, 0.0141], ["C", 0.9969, 0.8292, 0.0134], ["C", 0.0031, 0.3373, 0.0112], ["Si", 0.1673, 0.6654, 0.0527], ["Si", 0.3345, 0.0012, 0.0522], ["Si", 0.1664, 0.1674, 0.0513], ["Si", 0.334, 0.5002, 0.0507], ["Si", 0.5009, 0.8332, 0.0505], ["Si", 0.5001, 0.3345, 0.0513], ["Si", 0.6658, 0.6667, 0.051], ["Si", 0.8339, 0.0009, 0.0504], ["Si", 0.6668, 0.1656, 0.0503], ["Si", 0.8324, 0.4992, 0.0518], ["Si", 0.9979, 0.8323, 0.0525], ["Si", 0.0003, 0.3335, 0.0503], ["C", 0.1667, 0.5, 0.0642], ["C", 0.3333, 0.8333, 0.0642], ["C", 0.1667, 1.0, 0.0642], ["C", 0.3333, 0.3333, 0.0642], ["C", 0.5, 0.6667, 0.0642], ["C", 0.5, 0.1667, 0.0642], ["C", 0.6667, 0.5, 0.0642], ["C", 0.8333, 0.8333, 0.0642], ["C", 0.6667, 1.0, 0.0642], ["C", 0.8333, 0.3333, 0.0642], ["C", 0.0, 0.6667, 0.0642], ["C", 0.0, 0.1667, 0.0642], ["Si", 0.1667, 0.5, 0.1028], ["Si", 0.3333, 0.8333, 0.1028], ["Si", 0.1667, 1.0, 0.1028], ["Si", 0.3333, 0.3333, 0.1028], ["Si", 0.5, 0.6667, 0.1028], ["Si", 0.5, 0.1667, 0.1028], ["Si", 0.6667, 0.5, 0.1028], ["Si", 0.8333, 0.8333, 0.1028], ["Si", 0.6667, 1.0, 0.1028], ["Si", 0.8333, 0.3333, 0.1028], ["Si", 0.0, 0.6667, 0.1028], ["Si", 0.0, 0.1667, 0.1028], ["C", 0.1667, 0.6667, 0.1157], ["C", 0.3333, 0.0, 0.1157], ["C", 0.1667, 0.1667, 0.1157], ["C", 0.3333, 0.5, 0.1157], ["C", 0.5, 0.8333, 0.1157], ["C", 0.5, 0.3333, 0.1157], ["C", 0.6667, 0.6667, 0.1157], ["C", 0.8333, 0.0, 0.1157], ["C", 0.6667, 0.1667, 0.1157], ["C", 0.8333, 0.5, 0.1157], ["C", 0.0, 0.8333, 0.1157], ["C", 0.0, 0.3333, 0.1157], ["Si", 0.1667, 0.6667, 0.1543], ["Si", 0.3333, 0.0, 0.1543], ["Si", 0.1667, 0.1667, 0.1543], ["Si", 0.3333, 0.5, 0.1543], ["Si", 0.5, 0.8333, 0.1543], ["Si", 0.5, 0.3333, 0.1543], ["Si", 0.6667, 0.6667, 0.1543], ["Si", 0.8333, 0.0, 0.1543], ["Si", 0.6667, 0.1667, 0.1543], ["Si", 0.8333, 0.5, 0.1543], ["Si", 0.0, 0.8333, 0.1543], ["Si", 0.0, 0.3333, 0.1543], ["C", 1.0, 0.5, 0.167], ["C", 0.1667, 0.8333, 0.167], ["C", 0.0, 0.0, 0.167], ["C", 0.1667, 0.3333, 0.167], ["C", 0.3333, 0.6667, 0.167], ["C", 0.3333, 0.1667, 0.167], ["C", 0.5, 0.5, 0.167], ["C", 0.6667, 0.8333, 0.167], ["C", 0.5, 1.0, 0.167], ["C", 0.6667, 0.3333, 0.167], ["C", 0.8333, 0.6667, 0.167], ["C", 0.8333, 0.1667, 0.167], ["Si", 1.0, 0.5, 0.2057], ["Si", 0.1667, 0.8333, 0.2057], ["Si", 0.0, 0.0, 0.2057], ["Si", 0.1667, 0.3333, 0.2057], ["Si", 0.3333, 0.6667, 0.2057], ["Si", 0.3333, 0.1667, 0.2057], ["Si", 0.5, 0.5, 0.2057], ["Si", 0.6667, 0.8333, 0.2057], ["Si", 0.5, 1.0, 0.2057], ["Si", 0.6667, 0.3333, 0.2057], ["Si", 0.8333, 0.6667, 0.2057], ["Si", 0.8333, 0.1667, 0.2057], ["C", 0.1667, 0.6667, 0.2186], ["C", 0.3333, 0.0, 0.2186], ["C", 0.1667, 0.1667, 0.2186], ["C", 0.3333, 0.5, 0.2186], ["C", 0.5, 0.8333, 0.2186], ["C", 0.5, 0.3333, 0.2186], ["C", 0.6667, 0.6667, 0.2186], ["C", 0.8333, 0.0, 0.2186], ["C", 0.6667, 0.1667, 0.2186], ["C", 0.8333, 0.5, 0.2186], ["C", 0.0, 0.8333, 0.2186], ["C", 0.0, 0.3333, 0.2186], ["H", 0.1667, 0.6667, 0.2404], ["H", 0.3333, 0.0, 0.2404], ["H", 0.1667, 0.1667, 0.2404], ["H", 0.3333, 0.5, 0.2404], ["H", 0.5, 0.8333, 0.2404], ["H", 0.5, 0.3333, 0.2404], ["H", 0.6667, 0.6667, 0.2404], ["H", 0.8333, 0.0, 0.2404], ["H", 0.6667, 0.1667, 0.2404], ["H", 0.8333, 0.5, 0.2404], ["H", 0.0, 0.8333, 0.2404], ["H", 0.0, 0.3333, 0.2404], ["Nb", 0.3129, 0.2963, 0.9374], ["O", 0.6667, 0.3745, 0.5922], ["Ba", 0.3594, 0.4673, 0.7581], ["O", 0.3691, 0.797, 0.6446], ["Ba", 0.5856, 0.6399, 0.6925], ["O", 0.5089, 0.5002, 0.965], ["Ba", 0.6994, 0.2358, 0.6273], ["O", 0.4658, 0.734, 0.7297], ["O", 0.6801, 0.4467, 0.7887], ["O", 0.6862, 0.024, 0.7648], ["O", 0.0895, 0.6068, 0.6965], ["O", 0.1969, 0.1353, 0.9177], ["Ba", 0.785, 0.2604, 0.8614], ["O", 0.3264, 0.1792, 0.5933], ["Ba", 0.2166, 0.3515, 0.8625], ["O", 0.4317, 0.9723, 0.7412], ["O", 0.1882, 0.3339, 0.5938], ["O", 0.3939, 0.2193, 0.7798], ["Nb", 0.9994, 0.8692, 0.688], ["O", 0.972, 0.7877, 0.654], ["Nb", 0.5121, 0.3317, 0.8087], ["Ba", 0.0489, 0.4253, 0.9324], ["O", 0.8447, 0.7698, 0.7125], ["Ba", 0.1107, 0.5914, 0.8244], ["O", 0.1923, 0.9547, 0.6993], ["Nb", 0.3676, 0.3465, 0.6165], ["Ba", 0.9595, 0.1142, 0.6301], ["Ba", 0.5698, 0.714, 0.8354], ["O", 0.1382, 0.3559, 0.7143], ["O", 0.6689, 0.9798, 0.6425], ["O", 0.1313, 0.8015, 0.5929], ["Ba", 0.2733, 0.9649, 0.6264], ["O", 0.0084, 0.3335, 0.833], ["O", 0.1363, 0.8554, 0.825], ["O", 0.8435, 0.1765, 0.9645], ["O", 0.8362, 0.1704, 0.5938], ["Ba", 0.4131, 0.9375, 0.8403], ["O", 0.0774, 0.7061, 0.9078], ["O", 0.0828, 0.0872, 0.8401], ["O", 0.6616, 0.9902, 0.839], ["O", 0.8125, 0.6509, 0.9672], ["Nb", 0.5327, 0.8189, 0.6238], ["O", 0.5006, 0.9909, 0.596], ["Ba", 0.6063, 0.2597, 0.7438], ["Nb", 0.6805, 0.5062, 0.9417], ["O", 0.8456, 0.8231, 0.8194], ["O", 0.8019, 0.4624, 0.9169], ["O", 0.5078, 0.3494, 0.9238], ["O", 0.1844, 0.3214, 0.9653], ["O", 0.8488, 0.3202, 0.7214], ["Ba", 0.803, 0.6837, 0.6115], ["O", 0.3601, 0.819, 0.7892], ["Ba", 0.1528, 0.541, 0.6281], ["Nb", 0.0037, 0.8936, 0.8422], ["Nb", 0.5026, 0.8584, 0.7623], ["O", 0.5631, 0.679, 0.6412], ["O", 0.0231, 0.9814, 0.9674], ["O", 0.6674, 0.8284, 0.593], ["O", 0.311, 0.6572, 0.9662], ["O", 0.6746, 0.3565, 0.9674], ["O", 0.4264, 0.4338, 0.8215], ["Ba", 0.6492, 0.1674, 0.9334], ["O", 0.3222, 0.6519, 0.852], ["O", 0.5317, 0.2209, 0.8352], ["Ba", 0.1949, 0.9016, 0.9468], ["O", 0.2561, 0.3607, 0.6444], ["O", 0.9888, 0.9698, 0.5933], ["O", 0.0045, 0.5464, 0.9684], ["O", 0.8593, 0.1931, 0.9035], ["O", 0.9741, 0.4917, 0.5933], ["O", 0.488, 0.4146, 0.7215], ["Ba", 0.8903, 0.9974, 0.9275], ["O", 0.9911, 0.9912, 0.763], ["O", 0.9512, 0.3354, 0.6638], ["O", 0.2998, 0.4351, 0.9153], ["Ba", 0.4802, 0.7024, 0.9309], ["O", 0.6716, 0.84, 0.9647], ["Nb", 0.0085, 0.4091, 0.6986], ["Ba", 0.2118, 0.9589, 0.7705], ["Ba", 0.7916, 0.7244, 0.7691], ["O", 0.7327, 0.6579, 0.9143], ["O", 0.9972, 0.0388, 0.682], ["Ba", 0.89, 0.0771, 0.7289], ["O", 0.4666, 0.9805, 0.9652], ["O", 0.4504, 0.2783, 0.642], ["O", 0.339, 0.1743, 0.9672], ["O", 0.4998, 0.5014, 0.5932], ["O", 0.8915, 0.5619, 0.8606], ["O", 0.9409, 0.8363, 0.8789], ["Ba", 0.3424, 0.8256, 0.6967], ["Ba", 0.8775, 0.0925, 0.807], ["O", 0.3614, 0.681, 0.594], ["Nb", 0.8983, 0.6415, 0.894], ["Ba", 0.2855, 0.2443, 0.6884], ["O", 0.5571, 0.7206, 0.7795]]}, "definitions": "The barrier for holes is the channel's valence edge less the insulator's, and that for electrons is the insulator's conduction edge less the channel's. By our own rule, the glass's valence edge passes over one filled level for every 20 anions, which in oxides usually puts it 0.2 to 0.7 eV under the highest, and with nitrogen can put it further. Its conduction edge passes over up to as many empty levels that are spread over fewer than ten atoms.", "run_times": ["r²SCAN and HSE06 on the channel's crystal (8 atoms): 8 s on 16 vCPUs (Intel Xeon).", "melt, quench and vibrations of the glass with PET-MAD, 6 runs (98 atoms): 2,192 to 2,291 s each on 4 vCPUs (AMD EPYC).", "r²SCAN relaxation of the glass in the DFT code, 6 runs (98 atoms): 448 to 1,599 s each on 16 vCPUs (AMD EPYC, Intel Xeon).", "levels of the glass in the DFT code, once with HSE06 and twice with dielectric-dependent PBE0, 6 runs (98 atoms): 342 to 1,246 s each on 16 vCPUs (AMD EPYC, Intel Xeon).", "melt and quench of the insulator on the channel with PET-MAD, 10 runs (263 atoms): 698 to 8,855 s each on 16 vCPUs (AMD EPYC, Intel Xeon).", "r²SCAN relaxation of the stack in the DFT code, 10 runs (359 atoms): 239 to 1,002 s each on 16 vCPUs (AMD EPYC, Intel Xeon)."]}